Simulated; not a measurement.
{"formula": "Li3Ni5OF11", "space_group": "P1", "property": "refractive index and optical absorption", "method": {"name": "r²SCAN+U by independent particles, moved to HSE06's gap, without excitons, local fields, phonons or spin–orbit coupling", "program": "dft", "known_error": "We have no test on magnets, and in our tests on 54 other crystals with direct gaps over 1.2 eV, it missed the refractive index measured below the gap by 3% on average."}, "notes": ["In a magnet one shift for all transitions is crude, and those within an ion's own shell, which colour many such crystals, are missing.", "The onsets share the error of HSE06's gap. In our tests on 44 magnetic insulators of 3d metals, HSE06 missed the measured gap, mostly an edge of absorption, by 0.7 eV on average, and was usually too wide.", "The remaining notes are on the crystal's structure and ground state.", "In our tests on five chlorides and bromides, the gap in r²SCAN with a U was up to 1.5 eV too narrow. We have tested no fluoride, whose gap may be several eV too narrow.", "r²SCAN+U can choose the wrong magnetic order, or give one to a crystal that really has none."], "values": {"refractive_index_at_long_wavelengths": 1.56, "electronic_permittivity": 2.44, "refractive_index_at_589_nm": 1.58, "refractive_index_at_589_nm_by_polarisation": {"at 55° from a": 1.56, "at 5° from c": 1.58, "at 31° from b": 1.59}, "birefringence_at_long_wavelengths": 0.032, "birefringence_at_589_nm": 0.036, "abbe_number": 54, "onset_of_direct_absorption_at_1_per_μm_eV": 4.59, "onset_above_band_gap_eV": 0.16, "onset_of_direct_absorption_at_10_per_μm_eV": 5.81, "direct_absorption_at_589_nm_per_μm": 0, "efficiency_of_an_ideal_solar_cell_0.5_μm_thick_by_direct_absorption_percent": 0.0}, "structure": {"cell": {"a": 5.087, "b": 5.441, "c": 8.806, "alpha": 74.52, "beta": 89.56, "gamma": 62.64}, "sites": [["Li", "1a", 0, 0, 0], ["Li", "1a", 0.0732, 0.86, 0.3599], ["Li", "1a", 0.5852, 0.8403, 0.8704], ["Ni", "1a", 0.2773, 0.4542, 0.7557], ["Ni", "1a", 0.3008, 0.3999, 0.0966], ["Ni", "1a", 0.5367, 0.9755, 0.4992], ["Ni", "1a", 0.7668, 0.4401, 0.2615], ["Ni", "1a", 0.8144, 0.3589, 0.5971], ["O", "1a", 0.7769, 0.1631, 0.4554], ["F", "1a", 0.2373, 0.1701, 0.2979], ["F", "1a", 0.2558, 0.1821, 0.9548], ["F", "1a", 0.2653, 0.1738, 0.6468], ["F", "1a", 0.3121, 0.6766, 0.8933], ["F", "1a", 0.3179, 0.6771, 0.204], ["F", "1a", 0.3676, 0.6717, 0.5565], ["F", "1a", 0.7193, 0.1712, 0.8034], ["F", "1a", 0.7444, 0.1855, 0.1363], ["F", "1a", 0.8289, 0.6644, 0.3983], ["F", "1a", 0.8274, 0.6591, 0.7087], ["F", "1a", 0.8568, 0.6615, 0.0602]], "relaxed_in": "r²SCAN+U (U = 2.4 eV on Ni)", "starting_structure": "a calculated one from the Alexandria database"}, "ground_state": {"method": "r²SCAN+U", "program": "dft", "energy_above_hull_meV_per_atom": 65, "magnetic_order": "ferrimagnetic"}, "notes_on_the_results": {"notes": ["Every transition is moved up by 1.28 eV, which makes the least direct gap 4.53 eV, as in HSE06. The band gap in HSE06 is 4.43 eV, and without phonons nothing is absorbed between the two.", "The transition across r²SCAN+U's least direct gap, at Γ, is forbidden or nearly so: its Kane energy 2|p|²/m is under 0.01 eV. No transition at that point up to 3.0 eV higher has a mean Kane energy of 1 eV.", "Some polarisation reaches 1 per μm at 4.55 eV, and at 4.84 eV all of them do, a spread of 0.28 eV. The first polarisation lies nearly perpendicular to the bc plane and the last at 19° from b, 80° apart. In between, the strongest absorption falls back to 1.6 per μm, at 4.72 eV.", "Up to 12 eV, the mean ε₂, smoothed by 0.1 eV, has peaks of 0.19 at 5.0 eV, 1.6 at 6.1 eV, 0.61 at 7.5 eV and 1.8 at 9.2 eV."]}, "run_times": {"this_property": ["HSE06 single point with band energies (20 atoms, 24 k-points, bands at 5 k-points, spin-polarised): 98 s on 16 vCPUs (Intel Xeon).", "r²SCAN+U single point with independent-particle optics (20 atoms, 192 k-points, 169 bands, k·p interpolation between the k-points, spin-polarised): 4.2 min on 16 vCPUs (Intel Xeon).", "r²SCAN+U single point with independent-particle optics (20 atoms, 192 k-points, 1 k-point for the optics, 54 empty bands, spin-polarised): 3.4 min on 16 vCPUs (Intel Xeon).", "Together these used 2.5 vCPU-hours."]}}